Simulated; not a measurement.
{"formula": "LaMg5Ag2", "space_group": "Immm", "property": "orbital make-up of the electronic states", "method": {"name": "r²SCAN, with Löwdin's projections of the states", "program": "our DFT code", "known_error": "In our tests on 61 crystals, our DFT code and VASP agreed within 0.05 eV on a centre and 1 point on a share nine times in ten, but another choice of orbitals often changes a share by 10 to 60% of itself, and typically moves a centre by 0.1 eV, or by 0.3 for an early metal's d and 0.7 for a metal's p."}, "notes": ["Our DFT code projects the states on free atoms' orbitals, made orthogonal by Löwdin's method, and our own script averages over energy, so counts and shares are approximate.", "A shell's centre is the mean energy of the middle 80% of its filled states, over all its element's atoms, and its marks are the means around their 10% and 90% points. Its count includes its share of the bonds, so a formally empty shell has one too.", "Energies are from the Fermi level, and states are counted down to −12 eV, or −17 for La 5d. A shell may have gaps between its marks, so its centre is a mean and needn't be a level. Weight in a distant band can pull a mark far out, and the centre too.", "Densities of states are of both spins, and are converged to about 5%, except beside narrow peaks and in dips. Those at the Fermi level are averaged over about 0.1 eV, so beside a steep edge they take in its tail.", "The d shell of La is wide enough to take in part of the neighbours' states, so its weight in the filled states and at the Fermi level can be too high.", "The f shell of La is empty in the free atom, so its count is mixed in from other states, and its weight in the filled states and at the Fermi level depends much on the projection."], "caution": "Some of these results are doubtful; see the notes after them.", "values": {"filled_shells": {"La 5d": {"electrons_per_atom": 2.6, "centre_eV": -1.32, "lower_mark_eV": -4.3, "upper_mark_eV": -0.2}, "La 4f": {"electrons_per_atom": 0.1, "centre_eV": -1.08, "lower_mark_eV": -4.4, "upper_mark_eV": -0.1}, "Ag 4d": {"electrons_per_atom": 9.8, "centre_eV": -5.38, "lower_mark_eV": -5.6, "upper_mark_eV": -5.1}}, "states_at_the_fermi_level_per_eV_per_atom": 0.56, "mean_states_per_eV_per_atom_in_ranges_from_the_fermi_level": {"−1.5 to 0 eV": 0.48, "−0.3 to 0 eV": 0.58, "0 to 0.3 eV": 0.55, "0 to 1.5 eV": 0.53}, "shares_at_the_fermi_level_percent": {"La 5d": 35, "La 4f": 3, "Ag 4d": 2, "the rest": 61}, "states_at_the_fermi_level_per_eV_per_atom_of_its_element": {"La 5d": 1.56, "La 4f": 0.12, "Ag 4d": 0.038}}, "structure": {"cell": {"a": 4.253, "b": 8.312, "c": 10.667}, "sites": [["La", "2a", 0, 0, 0], ["Mg", "2d", 0.5, 0, 0.5], ["Mg", "8l", 0, 0.1897, 0.3473], ["Ag", "4j", 0.5, 0, 0.241]], "relaxed_in": "r²SCAN", "starting_structure": "a calculated one from the Alexandria database"}, "ground_state": {"method": "r²SCAN", "program": "our DFT code", "energy_above_hull_meV_per_atom": 18, "magnetic_order": "none"}, "notes_on_the_results": {"notes": ["Within 1.5 eV of the Fermi level the density of states, per eV and atom and averaged over about 0.1 eV, is highest (1.33) at the upper end of that range. Within 1.5 eV of the Fermi level it is lowest (0.36) at −1.45 eV.", "The rest of the states lies in shells that aren't named, such as most elements' outer s, or in no orbital, as between the atoms. At the Fermi level it is so large that the named shells are a poor description. Most metals' empty p shells aren't projected on, so their neighbours' counts and shares take in part of that weight."]}, "run_times": {"this_property": ["Our DFT code, r²SCAN single point with density of states (8 atoms, 9×9×9 k-mesh, 17×17×17 k-mesh for the density of states): 43 s on 16 vCPUs (AMD EPYC)."]}}